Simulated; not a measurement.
{"formula": "YMn6Ga2Sn4", "space_group": "P6/mmm", "property": "magnetocrystalline anisotropy and orbital moments", "method": {"name": "r²SCAN with spin–orbit coupling, in the projected form, by second variation, summed by tetrahedra, without the spins' canting", "program": "dft", "known_error": "On 20 ferromagnetic metals in our tests, given their measured structures and orders, it had the measured easy direction for 16 and the anisotropy constant within a factor of two for 10, but another order can reverse its sign. r²SCAN has no unique form for spins that can tilt. On 60 random magnets with small cells, in the DFT code but with smearing, older PAW data and coarser k-meshes, the spin–orbit part in its multicollinear form, which we trust less, differed from the projected form's by a median of 21%, and had the other sign for 6."}, "notes": ["The anisotropy is for 0 K, and includes the dipolar energy. We haven't tested the orbital moments against measurements.", "An element's sites are numbered as they come in the structure.", "The remaining notes are on the crystal's structure and ground state.", "r²SCAN puts grey tin, the reference for Sn, about 0.1 eV per atom too far below white tin, the metal (against the real difference in Mehl et al., arXiv:2010.07168). So a metal's formation energy can be about 0.1 eV too high for each Sn atom, as our fit to measured intermetallics also finds, with a wide scatter. That changes its energy above the hull only where elemental Sn is a competing phase.", "r²SCAN can give a metal moments that are too large, or that the real one lacks, and can choose the wrong order.", "r²SCAN's large moments on Mn made several metals' volumes over 5% too large in our tests."], "caution": "The crystal's structure or ground state is in some doubt; see the notes after the results.", "structure": {"cell": {"a": 5.582, "c": 8.936}, "sites": [["Y", "1a", 0, 0, 0], ["Mn", "6i", 0.5, 0, 0.2311], ["Ga", "2c", "1/3", "2/3", 0], ["Sn", "2d", "1/3", "2/3", 0.5], ["Sn", "2e", 0, 0, 0.3358]], "relaxed_in": "r²SCAN", "starting_structure": "a guess, made by putting other elements into another crystal's structure, and relaxing or resizing it with learned potentials"}, "values": {"anisotropy_constant_MJ_per_m3": -0.61, "anisotropy_energy_meV_per_magnetic_atom": -0.15, "easy_plane_at_right_angles_to": "c", "direction_is_clear_of_the_k_point_error": true, "field_that_turns_it_out_of_the_plane_T": 1.5, "spin_magnetisation_T": 1.02, "orbital_moments_μB": {"spins along c": {"Y": -0.005, "Mn": 0.012, "Ga": 0.0}, "spins along a": {"Y": -0.013, "Mn": 0.015, "Ga": -0.003}}}, "ground_state": {"method": "r²SCAN", "program": "dft", "energy_above_hull_meV_per_atom": 16, "magnetic_order": "ferromagnetic", "kind_of_order_is_decided_in_this_method": false}, "notes_on_the_results": {"notes": ["Spin–orbit coupling is added to the collinear state by second variation. In r²SCAN the spin moments within atomic spheres are Y −0.24, Mn 3.70, Ga −0.14, Sn1 −0.10, Sn2 −0.14 μB.", "The spins lie in the plane at right angles to c. Along c they cost 0.153 meV per magnetic atom more, so K = −0.61 MJ/m³, to within about 0.04 from the k-points and how they are summed.", "In meV per magnetic atom, the energy along a less that along c is made of −0.058 from spin–orbit coupling in second variation with smearing, −0.005 from removing the smearing and −0.089 from the dipolar fields between the atoms (without a sample's shape). Half the change in each element's spin–orbit energy is Y −0.008, Mn −0.011, Ga −0.003, Sn −0.038. That splits what two elements cause together equally between them, and would add up to the first part if second order were exact.", "Orbital moments are means over a site's atoms, projected on orthogonalised (Löwdin) atomic orbitals, in second variation, and positive where parallel to the atom's spin.", "As a magnet it has no easy axis, and so no magnetic hardness.", "The dipolar part is summed over the spin density of the run without spin–orbit coupling. It leaves out each atom's field on itself, taking an atom to be all the points that lie nearest to it. With touching spheres as the atoms, it would be −0.088 meV per magnetic atom, in place of −0.089.", "In its projected form, r²SCAN sees the spin density only along the direction that is being tested, so a tilt of the spins away from that direction has no exchange field. Symmetry lets the spins cant when they lie along some of these directions. The projected form leaves out the energy of that canting, which can exceed the whole anisotropy, and reverse its sign.", "The finest k-mesh has 1,960 points. The directions' energies are summed on it by tetrahedra, which have no smearing but converge more slowly with the k-mesh. The density, the spin and orbital moments and the elements' shares have a Gaussian smearing of 0.1 eV. The PAW data and the cutoff, of 528 eV, are the defaults of the DFT code.", "The remaining notes are on the crystal's structure and ground state.", "The magnetic order is undecided, since the lowest states are too close to rank with confidence."]}, "run_times": {"this_property": ["r²SCAN single point (13 atoms, 245 k-points, spin-polarised): 27 s on 4 vCPUs (Intel Xeon).", "NumPy and SciPy, dipolar sum over the spin density: 9 s on 4 vCPUs (Intel Xeon).", "r²SCAN single point with force-theorem magnetic anisotropy, continued from the converged state (13 atoms, 245 k-points, 1,960-point k-mesh for the non-self-consistent bands, spin-polarised): 4.3 min on 4 vCPUs (Intel Xeon).", "Together these used 20 vCPU-minutes."]}}